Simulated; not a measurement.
{"formula": "Sr3InP3", "space_group": "Cmce", "property": "refractive index and optical absorption", "method": {"name": "r²SCAN+rVV10 by independent particles, moved to HSE06's gap, without excitons, local fields, phonons or spin–orbit coupling", "program": "dft", "known_error": "In our tests on 54 crystals with direct gaps over 1.2 eV, it missed the refractive index measured below the gap by 3% on average, while Abbe numbers were about a quarter too high, and absorption near the edge was often only half the measured."}, "notes": ["The onsets share the error of HSE06's gap. In our tests on 150 semiconductors to which it gave 1 to 4 eV, HSE06 missed the measured gap by 0.3 eV on average, and was up to about 1 eV too narrow in ionic ones."], "caution": "Some of these results are doubtful; see the notes after them.", "values": {"refractive_index_at_long_wavelengths": 2.75, "electronic_permittivity": 7.55, "refractive_index_at_589_nm": 3.18, "refractive_index_at_589_nm_by_polarisation": {"along a": 3.3, "along b": 3.13, "along c": 3.1}, "birefringence_at_long_wavelengths": 0.051, "birefringence_at_589_nm": 0.199, "abbe_number": null, "onset_of_direct_absorption_at_1_per_μm_eV": 1.87, "onset_above_band_gap_eV": 0.44, "onset_of_direct_absorption_at_10_per_μm_eV": 2.54, "direct_absorption_at_589_nm_per_μm": 2.1, "efficiency_of_an_ideal_solar_cell_0.5_μm_thick_by_direct_absorption_percent": 19.4}, "structure": {"cell": {"a": 18.961, "b": 6.71, "c": 12.452}, "sites": [["Sr", "8f", 0, 0.1669, 0.1493], ["Sr", "16g", 0.178, 0.1771, 0.8681], ["In", "8d", 0.4111, 0, 0], ["P", "8f", 0, 0.2199, 0.3934], ["P", "16g", 0.1613, 0.2229, 0.6235]], "relaxed_in": "r²SCAN+rVV10", "starting_structure": "a guess, made by putting other elements into another crystal's structure, and relaxing or resizing it with learned potentials"}, "ground_state": {"method": "r²SCAN+rVV10", "program": "dft", "energy_above_hull_meV_per_atom": 48, "magnetic_order": "none"}, "notes_on_the_results": {"notes": ["Every transition is moved up by 0.39 eV, which makes the least direct gap 1.43 eV, as in HSE06. That is also its band gap.", "The transition across r²SCAN+rVV10's least direct gap, at Γ, is forbidden or nearly so: its Kane energy 2|p|²/m is under 0.01 eV. The first transition at that point whose mean Kane energy is 1 eV or more lies 0.97 eV higher.", "Direct absorption that is under 1 per μm, but can still matter in a thick piece, begins at the least direct gap of 1.43 eV.", "Some polarisation reaches 1 per μm at 1.84 eV, and at 2.13 eV all of them do, a spread of 0.29 eV. By axis, it is first reached at 2.13 eV along a, 1.84 eV along b and 1.85 eV along c.", "Up to 8 eV, the mean ε₂, smoothed by 0.1 eV, has a peak of 11 at 4.1 eV.", "Light of 589 nm lies above the direct gap, so the index there is the real part of a complex one, which we haven't tested and which can change fast with the wavelength. The mean index rises by 0.3453 from 656 to 486 nm, for an Abbe number of 6.3, which doesn't count, since the crystal absorbs at or near those wavelengths.", "Sunlight (AM1.5G) offers 31.8 mA/cm² above the band gap of 1.43 eV, of which a film 500 nm thick on a mirror, with no reflection at its front, absorbs 18.9. With only the radiative loss of a perfect absorber with that gap, a film's efficiency would be 19.4%.", "The remaining notes are on the crystal's structure and ground state.", "The crystal lies 48 meV per atom above another structure of this formula, a measured one (COD 7222864) in space group Pnma.", "At its size, the gap in r²SCAN+rVV10 is typically 20 to 40% too narrow, by our tests, and can be under half the real one."]}, "run_times": {"this_property": ["HSE06 single point with band energies (28 atoms, 12 k-points, bands at 3 k-points): 53 s on 32 vCPUs (Intel Xeon).", "r²SCAN+rVV10 single point with independent-particle optics (28 atoms, 24 k-points, 12-point k-mesh for the optics, 316 bands, k·p interpolation between the k-points): 2.2 min on 16 vCPUs (Intel Xeon).", "r²SCAN+rVV10 single point with independent-particle optics (28 atoms, 24 k-points, 1 k-point for the optics, 103 empty bands): 21 s on 16 vCPUs (AMD EPYC).", "Together these used 69 vCPU-minutes."]}}